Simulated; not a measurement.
{"formula": "Ba3NiRuSbO9", "space_group": "P-3m1", "property": "magnetic ground state among collinear orders", "method": {"name": "r²SCAN+U (U = 2.4 eV on Ni)", "program": "dft", "known_error": "On oxides and halides with a U in our tests, it told rightly whether a magnet has a net moment or is an antiferromagnet in 158 of 184, missed measured ordered moments by 0.3 μB on average, and gave an order to 10 of 11 that really have none. Its competing phases and elements may have used one too. Put on one zero, their energies agreed within 0.13 meV per atom in nine of ten, but about one magnetic run in fifty ended in another state."}, "notes": ["The moments are spins alone, and a site's is that within a sphere whose radius is about 0.4 of its atom's shortest bond. That holds only a third to three quarters of a 4d or 5d ion's spin.", "A label such as Ni1 counts that element's sites, in the structure's order.", "The values with spin–orbit coupling rest on a further run, with no atom moved and the spins started along c. All the others leave it out.", "The magnetic orders were compared without spin–orbit coupling, which is strong on Ru, and can change which is lowest."], "caution": "Some of these results are doubtful; see the notes after them.", "structure": {"cell": {"a": 5.808, "c": 14.293}, "sites": [["Ba", "2c", 0, 0, 0.2498], ["Ba", "2d", "1/3", "2/3", 0.0865], ["Ba", "2d", "1/3", "2/3", 0.4081], ["Ni", "1a", 0, 0, 0], ["Ni", "1b", 0, 0, 0.5], ["Ru", "2d", "1/3", "2/3", 0.6485], ["Sb", "2d", "1/3", "2/3", 0.8445], ["O", "6i", 0.1711, 0.8289, 0.5812], ["O", "6i", 0.1686, 0.8314, 0.9146], ["O", "6i", 0.4827, 0.5173, 0.7464]], "relaxed_in": "r²SCAN+U (U = 2.4 eV on Ni)", "starting_structure": "a calculated one from the Materials Project"}, "values": {"magnetic_order": "antiferromagnetic", "kind_of_order_is_decided_in_this_method": true, "net_moment_μB_per_formula_unit": 0.0, "site_moments_μB": {"Ni1": [1.73, -1.73], "Ni2": [1.72, -1.72], "Ru": [1.43, -1.43], "O1": [0.26, -0.26, 0.2, -0.2], "O3": [0.04, -0.04]}, "with_spin_orbit": {"sizes_of_spin_moments_μB": {"Ni": 1.72, "Ru": 1.42, "O": {"from": 0.01, "to": 0.26}}}, "without_it_on_the_same_k_points": {"sizes_of_spin_moments_μB": {"Ni": 1.72, "Ru": 1.43, "O": {"from": 0.01, "to": 0.26}}}, "list_of_orders": [{"order": "the ground state's order (spins opposed in 1/3 of the Ni2–Ru pairs at 3.97 Å, 2/3 of the Ni1–Ru pairs at 6.04 Å and all of the Ni1–Ni2 pairs at 7.15 Å)", "energy_meV_per_magnetic_atom": -11.2}, {"order": "spins opposed in 1/3 of the Ni2–Ru pairs at 3.97 Å, 1/3 of the Ni1–Ru pairs at 6.04 Å and none of the Ni1–Ni2 pairs at 7.15 Å", "energy_meV_per_magnetic_atom": -9.8}, {"order": "spins opposed in half of the Ni2–Ru pairs at 3.97 Å, all of the Ni1–Ru pairs at 6.04 Å and half of the Ni1–Ni2 pairs at 7.15 Å", "energy_meV_per_magnetic_atom": -9.3}, {"order": "parallel spins", "energy_meV_per_magnetic_atom": 0}, {"order": "Ni opposed to Ru (spins opposed in all of the Ni2–Ru pairs at 3.97 Å, all of the Ni1–Ru pairs at 6.04 Å and none of the Ni1–Ni2 pairs at 7.15 Å)", "energy_meV_per_magnetic_atom": 25}]}, "ground_state": {"method": "r²SCAN+U", "program": "dft", "energy_above_hull_meV_per_atom": 0}, "notes_on_the_results": {"notes": ["By their coarse meshes of k-points, the list's energies can be several meV off.", "Spins are opposed in 1/3 of the Ni2–Ru pairs at 3.97 Å and in 2/3 of the Ru–Ru pairs at 5.41 Å. The spins form alternating (012) layers, 4.1 Å apart. The pairs that O bridges at over 140° are Ni–O–Ru at 3.97 Å (177°), 1/3 opposed.", "This is the lowest state found from 13 collinear starts. The list's distances and energies, per Ni or Ru atom, are from rougher runs with fewer k-points, on the structure relaxed from parallel spins. With the two compared states relaxed and with the full k-points, this state lies 14.6 meV per Ni or Ru atom below parallel spins. The list leaves out further states, from −7.0 up.", "In its magnetic order, a distortion shifts atoms by up to 0.09 Å, which is averaged out in the structure that is given.", "The crystal has moments on Ru, which has no U, and in our tests on such compounds the gap in r²SCAN+U was typically a third of HSE06's."]}}